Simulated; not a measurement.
{"formula": "Sr2YbReO6", "space_group": "Fm-3m", "property": "magnetic moments under pressure", "method": {"name": "r²SCAN, from cells of slightly less and more volume with the shape and atoms relaxed, at 0 K", "program": "dft", "known_error": "In our tests of r²SCAN on three strongly magnetic metals, the net moment's fall with pressure was within 12% of the measured one in two of them, but three times too small in YFe₂, and in 29 crystals whose d ln m/d ln V was 1 or more, another meta-GGA found no magnetic order in half, and typically differed by a factor of two in the rest."}, "notes": ["The values leave out spin–orbit coupling.", "The remaining notes are on the crystal's structure and ground state.", "A real form can lie above another if it is made at high pressure or temperature. DFT can also misrank two forms, as r²SCAN puts rutile above anatase, and hcp Co above bcc.", "r²SCAN binds trivalent Yb too weakly, by about 0.6 eV for each Yb atom beyond its usual error, and divalent YbCl₂ by 0.4, in our tests against measurement. It also puts Yb's filled 4f levels too high, which narrows the gap of a compound of divalent Yb or closes it.", "r²SCAN can give a metal moments that are too large, or that the real one lacks, and can choose the wrong order."], "caution": "Some of these results are doubtful; see the notes after them.", "structure": {"cell": {"a": 8.214}, "sites": [["Sr", "8c", 0.25, 0.25, 0.25], ["Yb", "4a", 0, 0, 0], ["Re", "4b", 0.5, 0.5, 0.5], ["O", "24e", 0.2645, 0, 0]], "relaxed_in": "r²SCAN", "starting_structure": "a calculated one from the Materials Project"}, "values": {"log_moment_slope_with_log_volume": -0.33, "hydrostatic_bulk_modulus_GPa": 152}, "ground_state": {"method": "r²SCAN", "program": "dft", "energy_above_hull_meV_per_atom": 42, "magnetic_order": "ferrimagnetic", "kind_of_order_is_decided_in_this_method": false}, "notes_on_the_results": {"notes": ["With 2% less and more volume (steps of 0.02 in ln V), and the shape and atoms relaxed, in the same magnetic order, the pressure changes by +3.19 and −2.90 GPa, which is a bulk modulus of 152 GPa.", "The integral of the spin density's size, which is 0.24 μB per atom, changes by +0.60% when squeezed and by −0.71% when stretched, so d ln m/d ln V is −0.33. The net moment doesn't change.", "Its elastic constants didn't settle whether the structure is mechanically stable, and these results are for it with its symmetry kept.", "The remaining notes are on the crystal's structure and ground state.", "The crystal lies 42 meV per atom above another structure of this formula, one built by analogy with a form of Sr₂CaReO₆, in space group P2_1/c.", "The magnetic order is undecided, since the lowest states are too close to rank with confidence.", "A distortion to a lower symmetry strains the crystal by up to 0.2%, which is averaged out in the structure that is given.", "With an open 4f shell on Yb, the crystal may really have a gap: in our tests r²SCAN left none in NaYbS₂, to which HSE06 gave 2.2 eV.", "The ground state leaves out spin–orbit coupling, which is strong on Re, and can change or remove the moments, and with them the order and any gap."]}, "run_times": {"this_property": ["r²SCAN relaxation in a fixed cell, 7 runs (10 atoms, 9×9×9 k-mesh, spin-polarised): from 55 s (1 step) to 1.8 min (3 steps) on 16 vCPUs (AMD EPYC), summing to 10 min."]}}